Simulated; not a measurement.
{"formula": "Li2B4O7", "space_group": "I4_1cd", "property": "the elastic constants, and the bulk, shear and Young's moduli, in HSE06+D3", "method": {"name": "small strains in HSE06, starting from the crystal as relaxed in HSE06+D3", "program": "dft", "run_in": "HSE06+D3", "as_run": ["The DFT code strained the relaxed crystal in HSE06+D3. Its stresses are corrected for a coarse k-mesh by runs of r²SCAN+rVV10."], "by_quantity": ["bulk modulus: HSE06+D3, Hill's mean"], "in_general": "The crystal is relaxed in HSE06, with D3 dispersion if its ground state is in HSE06+D3 or has layers, chains or molecules, and strained slightly along each independent direction, in its magnetic order. Each cell's atoms are relaxed on a coarse k-mesh, and r²SCAN's change of stress on a fine one corrects for that, except in magnetic, correlated or nearly gapless insulators. The moduli are Hill's means at 0 K. The DFT code relaxes the crystal and each strained cell's atoms, and gives the stresses. Our own scripts combine them and fit the constants."}, "notes": ["The DFT code strained the relaxed crystal in HSE06+D3. Its stresses are corrected for a coarse k-mesh by runs of r²SCAN+rVV10."], "structure": {"cell": {"a": 9.383, "c": 10.305}, "sites": [["Li", "16b", 0.1548, 0.1705, 0], ["B", "16b", 0.0533, 0.1124, 0.7384], ["B", "16b", 0.0868, 0.3319, 0.6071], ["O", "8a", 0, 0, 0.1573], ["O", "16b", 0.0569, 0.3434, 0.0872], ["O", "16b", 0.0672, 0.1787, 0.3117], ["O", "16b", 0.1385, 0.2184, 0.6721]], "relaxed_in": "HSE06+D3", "starting_structure": "a measured one from the Crystallography Open Database"}, "values": {"bulk_modulus_in_HSE06+D3_in_GPa": 43, "shear_modulus_in_HSE06+D3_in_GPa": 48, "Young's_modulus_in_HSE06+D3_in_GPa": 105}, "notes_on_the_results": {"notes": ["Elastic constants in GPa (atoms relaxed under strains of about 1%, x along a and y in the plane of a and b): C₁₁ = 139, C₁₂ = −4.6, C₁₃ = 26.0, C₃₃ = 47.5, C₄₄ = 58.8, C₆₆ = 59.1.", "A polycrystal, by Hill's mean: bulk modulus 43.5 GPa, shear modulus 47.7 GPa, Young's modulus 105 GPa, Poisson's ratio 0.10.", "Held at the hybrid's lattice and not its own, and with its atoms relaxed, r²SCAN+rVV10 gives a bulk modulus of 44.4 GPa and a shear modulus of 47.5 GPa."]}, "run_times": {"this_calculation": ["r²SCAN+rVV10 relaxation in a fixed cell for the elastic constants, 5 runs (52 atoms, 45 k-points): from 79 s (8 steps) to 3.5 min (7 steps) on 16 vCPUs, summing to 13 min.", "HSE06+D3 relaxation in a fixed cell for the elastic constants, 4 runs (52 atoms, 2×2×2 k-mesh): from 4.4 min to 8.4 min (both of those: 5 steps) on 16 vCPUs, summing to 25 min.", "r²SCAN+rVV10 single point for the elastic constants, 4 runs (52 atoms, 2×2×2 k-mesh): 24 to 31 s each on 4 vCPUs (Intel Xeon), summing to 1.8 min.", "r²SCAN+rVV10 single point for the elastic constants, 4 runs (52 atoms, 45 k-points): 19 to 32 s each on 16 vCPUs (Intel Xeon), summing to 1.8 min.", "Together these used 11 vCPU-hours."]}}